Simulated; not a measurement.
{"formula": "Sc6Mg2Co", "space_group": "Amm2", "property": "Bader charges", "method": {"name": "r²SCAN, with Bader's analysis of the density", "program": "our DFT code", "known_error": "In our tests on over 100 crystals, our DFT code's and VASP's mean charges of an element differed by 0.01 e in the median, and by about 0.3 e at most, in perchlorates, where our DFT code's match a calculation with all the electrons."}, "notes": ["Sites are numbered by element in the order of the structure's list, and are given only where an element's atoms differ by 0.05 e or more.", "A Bader charge is not an oxidation state: in a salt it's usually smaller, and in an alloy it also counts how the atoms share the space.", "Our own script averages the atoms' charges, and gives any maximum of the density on a bond between two like atoms of a non-metal or metalloid to those atoms.", "Electrons between the atoms, as in an electride, count as an atom's unless the density has a maximum there.", "The remaining notes are on the crystal's structure and ground state.", "r²SCAN puts the magnetic metals Cr, Fe and Co too low in energy beside many of their compounds, so one that has been made can seem unstable, most of all where that element is among its competing phases.", "r²SCAN can give a metal moments that are too large, or that the real one lacks, and can choose the wrong order."], "caution": "The crystal's structure or ground state is in some doubt; see the notes after the results.", "structure": {"cell": {"a": 3.329, "b": 14.804, "c": 8.362}, "sites": [["Sc", "2a", 0, 0, 0], ["Sc", "2b", 0.5, 0, 0.4279], ["Sc", "4d", 0, 0.1275, 0.6711], ["Sc", "4e", 0.5, 0.197, 0.976], ["Mg", "4d", 0, 0.1607, 0.2824], ["Co", "2b", 0.5, 0, 0.7572]], "relaxed_in": "r²SCAN", "starting_structure": "a calculated one from the Alexandria database"}, "values": {"mean_charges_e": {"Sc": 0.88, "Mg": -0.93, "Co": -2.93}, "charges_of_unlike_sites_e": {"Sc1": 1.16, "Sc2": 0.76, "Sc3": 1.09, "Sc4": 0.6}, "mean_basin_volumes_Å3": {"Sc": 18.2, "Mg": 30.2, "Co": 32.0}, "electrons_outside_the_atoms_per_formula_unit": 0.51}, "ground_state": {"method": "r²SCAN", "program": "our DFT code", "energy_above_hull_meV_per_atom": 88, "magnetic_order": "ferromagnetic"}, "notes_on_the_results": {"notes": ["The density has maxima away from the nuclei, whose 0.51 electrons per formula unit belong to no atom.", "The basins leave out 2% of the cell, where the density is under 0.001 electrons per bohr³ or belongs to no atom.", "The remaining notes are on the crystal's structure and ground state.", "The crystal's relaxation moved far from the starting structure."]}, "run_times": {"this_property": ["Our DFT code, r²SCAN single point with Bader charges (9 atoms, 432 k-points, spin-polarised): 82 s on 16 vCPUs (AMD EPYC)."]}}